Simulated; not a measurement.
{"formula": "Cd3(PO4)2", "space_group": "P2_1/c", "property": "relaxed structure and formation energy", "method": {"name": "r²SCAN", "program": "dft", "known_error": "On oxides and halides in our tests, it missed measured formation enthalpies by 0.07 eV per atom and volumes by 1% on average. Its competing phases and elements may have used any of our builds. Put on one zero, their energies agreed within 0.13 meV per atom in nine of ten, but about one magnetic run in fifty ended in another state."}, "notes": ["The hull is built from a list of measured and predicted phases of these elements, in the same method. Most of those were relaxed by a learned potential and then loosely by DFT, which in a few left the potential's cell as it was.", "A label such as Cd1 counts that element's sites, in the structure's order.", "The formation energy is relative to hcp Cd, black P (measured enthalpies usually start from red P or else from white P, which lies higher) and O₂ molecules.", "The gap in r²SCAN is typically 20 to 30% too narrow, by our tests."], "caution": "Some of these results are doubtful; see the notes after them.", "values": {"formation_energy_eV_per_atom": -2.043, "energy_above_hull_meV_per_atom": 0, "cohesive_energy_eV_per_atom": 4.56, "band_gap_eV": 2.92, "gap_is_direct": false, "least_direct_gap_eV": 3.4, "density_g_per_cm3": 5.05, "volume_Å3_per_atom": 13.34, "magnetic_order": "none", "dimensions_of_bonding": 3, "is_polar": false, "nearest_neighbours_Å": {"P–O": 1.54, "Cd–O": 2.21}, "neighbours": {"Cd1": "6 O (2 at 2.23, 2 at 2.28 and 2 at 2.52 Å) [CdO₆ octahedron, uneven bonds, angles 75 to 105°]", "Cd2": "5 O at 2.21 to 2.31 Å [distorted CdO₅ square pyramid]", "P": "4 O (2 at 1.54 and 2 at 1.55 Å)", "O1, O3 and O4": "1 P at 1.54 to 1.55 Å and 2 Cd at 2.21 to 2.31 Å", "O2": "1 P at 1.54 Å and 2 Cd at 2.24 and 2.52 Å"}, "shortest_distances_of_other_pairs_Å": {"Cd–Cd": 3.51}, "lowest_mixture_of_other_formulas": [{"formula": "Cd2P2O7", "space_group": "P-1", "share_of_atoms": 0.846, "formation_energy_eV_per_atom": -2.128, "structure_is_from": "the Materials Project"}, {"formula": "CdO", "space_group": "Fm-3m", "share_of_atoms": 0.154, "formation_energy_eV_per_atom": -1.257, "structure_is_from": "the Materials Project"}], "energy_above_that_mixture_meV_per_atom": -49}, "measured": ["Measured: density 5.17 g/cm³.", "Measured on Cd3P2O8 (Cmce): volume 12.59 Å³/atom (diffraction)."], "structure": {"cell": {"a": 5.252, "b": 9.715, "c": 8.609, "beta": 127.88}, "sites": [["Cd", "2a", 0, 0, 0], ["Cd", "4e", 0.1611, 0.1341, 0.6731], ["P", "4e", 0.3248, 0.6855, 0.3233], ["O", "4e", 0.0719, 0.5925, 0.149], ["O", "4e", 0.2137, 0.6632, 0.7824], ["O", "4e", 0.3656, 0.6333, 0.5074], ["O", "4e", 0.3514, 0.173, 0.1436]], "relaxed_in": "r²SCAN", "before_relaxation": {"source": "a guess, made by putting other elements into another crystal's structure, and relaxing or resizing it with learned potentials", "space_group": "P2_1/c", "cell": {"a": 5.304, "b": 9.126, "c": 9.407, "beta": 121.64}, "sites": [["Cd", "2a", 0, 0, 0], ["Cd", "4e", 0.0572, 0.1424, 0.6321], ["P", "4e", 0.3215, 0.6919, 0.2926], ["O", "4e", 0.1631, 0.5881, 0.1406], ["O", "4e", 0.1993, 0.65, 0.7379], ["O", "4e", 0.2569, 0.6457, 0.4277], ["O", "4e", 0.3428, 0.1859, 0.1368]]}}, "notes_on_the_results": {"notes": ["DFT reaches this structure both by itself and after a learned potential has taken the relaxation's first steps. No distortion of lower symmetry was looked for, except any that an order of spins or orbitals brings, so the crystal may be unstable against one.", "The crystal's relaxation moved far from the starting structure.", "Through its 6 O, Cd1 shares corners with 6 Cd (Cd–O–Cd 100 to 115°) and 6 P. Through its 5 O, Cd2 shares an edge with 1 Cd, and corners with 3 Cd (Cd–O–Cd 100 to 115°) and 5 P. Through its 4 O, P shares corners with 8 Cd.", "Another structure of this formula, one from the Materials Project in space group P2_1/c too, lies 2 meV per atom below the crystal, which counts as a tie, and has nearly the same volume.", "Another structure of this formula, one from the Materials Project in space group Cmce, lies 18 meV per atom above the crystal.", "No moments survive from a start with parallel spins.", "The band gap is indirect, from the zone-boundary point k = (0.5, 0, −1) to Γ. The least direct gap lies at Γ. Here k is in the reciprocal axes of the conventional cell."]}, "run_times": {"relaxation_and_ground_state": ["The learned potential PET-MAD, first guess at the structure, which DFT may not use (26 atoms): 19 s on 4 vCPUs (AMD EPYC).", "r²SCAN single point, 2 runs (26 atoms): 11 s (36 k-points, spin-polarised) and 16 s (120 k-points) on 16 vCPUs (Intel Xeon).", "r²SCAN single point (26 atoms, 24 k-points, spin-polarised): 28 s on 4 vCPUs (Intel Xeon).", "r²SCAN relaxation, 3 runs (26 atoms): from 4 s (16 k-points, 2 steps) to 16 s (36 k-points, 5 steps) on 16 vCPUs, summing to 35 s.", "r²SCAN single point with band energies, 2 runs (26 atoms, 36 k-points): 11 s (bands at 20 k-points) and 29 s (bands at 77 k-points) on 16 vCPUs (Intel Xeon).", "r²SCAN single point with band energies (26 atoms, 36 k-points, bands at 10 k-points): 20 s on 4 vCPUs (Intel Xeon).", "Together these used 32 vCPU-minutes."]}}